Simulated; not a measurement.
{"formula": "Ca9In3N2", "space_group": "P-3m1", "property": "Bader charges", "method": {"name": "r²SCAN, with Bader's analysis of the density", "program": "our DFT code", "known_error": "In our tests on over 100 crystals, our DFT code's and VASP's mean charges of an element differed by 0.01 e in the median, and by about 0.3 e at most, in perchlorates, where our DFT code's match a calculation with all the electrons."}, "notes": ["Sites are numbered by element in the order of the structure's list, and are given only where an element's atoms differ by 0.05 e or more.", "A Bader charge is not an oxidation state: in a salt it's usually smaller, and in an alloy it also counts how the atoms share the space.", "Our own script averages the atoms' charges, and gives any maximum of the density on a bond between two like atoms of a non-metal or metalloid to those atoms.", "The remaining notes are on the crystal's structure and ground state.", "r²SCAN can choose the wrong magnetic order, or give one to a crystal that really has none."], "caution": "The crystal's structure or ground state is in some doubt; see the notes after the results.", "values": {"mean_charges_e": {"Ca": 1.29, "In": -2.33, "N": -2.06}, "charges_of_unlike_sites_e": {"Ca1": 1.35, "Ca2": 1.26, "In1": -2.28, "In2": -2.35}, "mean_basin_volumes_Å3": {"Ca": 16.5, "In": 58.8, "N": 20.2}, "electrons_outside_the_atoms_per_formula_unit": 0.47}, "structure": {"cell": {"a": 7.056, "c": 8.683}, "sites": [["Ca", "3e", 0.5, 0, 0], ["Ca", "6i", 0.176, 0.824, 0.3195], ["In", "1a", 0, 0, 0], ["In", "2d", "1/3", "2/3", 0.6607], ["N", "2d", "1/3", "2/3", 0.1665]], "relaxed_in": "r²SCAN", "starting_structure": "a calculated one from the Alexandria database"}, "ground_state": {"method": "r²SCAN", "program": "our DFT code", "energy_above_hull_meV_per_atom": 0, "magnetic_order": "antiferromagnetic"}, "notes_on_the_results": {"notes": ["The density has maxima away from the nuclei, whose 0.47 electrons per formula unit belong to no atom.", "The basins leave out 2% of the cell, where the density is under 0.001 electrons per bohr³ or belongs to no atom.", "The remaining notes are on the crystal's structure and ground state.", "In its magnetic order, a distortion strains the crystal by up to 2.9% and shifts atoms by up to 0.09 Å, which is averaged out in the structure that is given.", "In r²SCAN, a gap as narrow as this crystal's is often half the real one, or less."]}, "run_times": {"this_property": ["Our DFT code, r²SCAN single point with Bader charges (28 atoms, 60 k-points, spin-polarised): 2.2 min on 16 vCPUs (AMD EPYC)."]}}